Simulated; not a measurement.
{"formula": "MnGe6Se8", "space_group": "R-3", "property": "Bader charges", "method": {"name": "r²SCAN+rVV10, with Bader's analysis of the density", "program": "our DFT code", "known_error": "In our tests on over 100 crystals, our DFT code's and VASP's mean charges of an element differed by 0.01 e in the median, and by about 0.3 e at most, in perchlorates, where our DFT code's match a calculation with all the electrons."}, "notes": ["A Bader charge is not an oxidation state: in a salt it's usually smaller, and in an alloy it also counts how the atoms share the space.", "Our own script averages the atoms' charges, and gives any maximum of the density on a bond between two like atoms of a non-metal or metalloid to those atoms.", "The remaining notes are on the crystal's structure and ground state.", "r²SCAN+rVV10 can choose the wrong magnetic order, or give one to a crystal that really has none."], "caution": "The crystal's structure or ground state is in some doubt; see the notes after the results.", "values": {"mean_charges_e": {"Mn": 1.17, "Ge": 0.64, "Se": -0.63}, "mean_basin_volumes_Å3": {"Mn": 10.8, "Ge": 20.6, "Se": 29.1}}, "structure": {"cell": {"a": 9.077, "c": 15.545}, "sites": [["Mn", "3a", 0, 0, 0], ["Ge", "18f", 0.0018, 0.2446, 0.366], ["Se", "6c", 0, 0, 0.2862], ["Se", "18f", 0.03, 0.7823, 0.0904]], "relaxed_in": "r²SCAN+rVV10", "starting_structure": "a calculated one from the Alexandria database"}, "ground_state": {"method": "r²SCAN+rVV10", "program": "our DFT code", "energy_above_hull_meV_per_atom": 110, "magnetic_order": "ferromagnetic"}, "notes_on_the_results": {"notes": ["The remaining notes are on the crystal's structure and ground state.", "Calculated moments can open a gap as narrow as this crystal's in one that is really a metal, as r²SCAN's do in TaSe₂, though a real gap may also be wider."]}, "run_times": {"this_property": ["Our DFT code, r²SCAN+rVV10 single point with Bader charges (15 atoms, 128 k-points, spin-polarised): 44 s on 16 vCPUs (AMD EPYC)."]}}